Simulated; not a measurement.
{"formula": "Cs3RbCr2O8", "space_group": "P-3m1", "property": "band gap", "method": {"name": "HSE06, without phonons or spin–orbit coupling, but for the values that name the coupling", "program": "dft", "known_error": "We have no test on chromates, and in our tests on 35 oxides of other early transition metals with wide gaps, HSE06 lay 1.0 eV above the measured edge of absorption on average."}, "notes": ["The chromate ion also absorbs light below this gap, by an excitation within the ion, so the gap is no edge of absorption."], "structure": {"cell": {"a": 6.377, "c": 8.373}, "sites": [["Cs", "1a", 0, 0, 0], ["Cs", "2d", "1/3", "2/3", 0.3257], ["Rb", "1b", 0, 0, 0.5], ["Cr", "2d", "1/3", "2/3", 0.7823], ["O", "2d", "1/3", "2/3", 0.9761], ["O", "6i", 0.1931, 0.8069, 0.7144]], "relaxed_in": "r²SCAN", "starting_structure": "a calculated one from the Alexandria database"}, "values": {"band_gap_eV": 4.57, "gap_type": "indirect", "valence_top_at": "K", "conduction_bottom_at": "M", "least_direct_gap_eV": 4.61, "least_direct_gap_at": "K", "band_gap_with_spin_orbit_eV": 4.56}, "ground_state": {"method": "r²SCAN", "program": "dft", "energy_above_hull_meV_per_atom": 16, "band_gap_eV": 3.41, "magnetic_order": "none"}, "notes_on_the_results": {"notes": ["The gap with spin–orbit coupling is HSE06's, less the 0.01 eV that the coupling takes from the gap in r²SCAN on this structure."]}, "run_times": {"this_property": ["HSE06 single point with band energies (14 atoms, 18 k-points, bands at 2 k-points): 17 s on 16 vCPUs (Intel Xeon).", "r²SCAN+SOC single point with band energies (14 atoms, 36 k-points, with a search for the band edges over many further k-points): 13 s on 16 vCPUs (Intel Xeon).", "Together these used 8.0 vCPU-minutes.", "Of these, the runs added for a study of the band edges with spin–orbit coupling (methods run: r²SCAN+SOC) used 3.5 vCPU-minutes.", "A calculation may also rest on runs that weren't added for it."]}}